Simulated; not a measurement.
{"title": "On δ-ZnCl₂(100), one Zn atom takes 2 HCOO in exchange for the surface's halide", "sort": "ligand exchange", "process": "A model of a step in thermal atomic layer etching. Materials and reagents are varied systematically, so this pair needn't be a known or workable etch.", "surface": "δ-ZnCl₂(100). The reacting atom is one of the top Zn atoms, chosen for its low coordination. It starts with 4 Cl as neighbours, of which no Cl is terminal.", "notation": "Each energy is that of its equation's right side less the left, so it's negative where energy is released. What isn't in square brackets is a gas.", "series": [{"series": "On chlorides, heavier halides and chlorinated surfaces, a metal atom takes 2 HCOO in exchange for the surface's halide", "what_changes": "the surface", "here": "δ-ZnCl₂(100)"}, {"series": "On δ-ZnCl₂(100), one Zn atom takes 2 of an anionic ligand in exchange for the surface's halide", "what_changes": "the ligand", "here": "HCOO"}, {"series": "On δ-ZnCl₂(100), one Zn atom takes one HCOO after another", "what_changes": "their number", "here": 2}, {"series": "On chlorides, heavier halides and chlorinated surfaces, a metal atom takes as many HCOO as its valence", "what_changes": "the surface", "here": "δ-ZnCl₂(100)"}], "method": {"slab": "The slab was cut from the crystal, at r²SCAN+rVV10's lattice, as a stoichiometric and nonpolar one whose ending the learned potential PET-MAD chose. Both its sides were relaxed in r²SCAN+rVV10 before its lowest atoms were held. For this record DFT relaxed all but the 25 held atoms of the slab's 72 (Zn₂₄Cl₄₈), in a periodic cell of 14.26 by 14.26 Å at 64° (1.82 nm²) that is 30 Å high.", "dft": "Plane-wave PAW DFT in our DFT code, with a cutoff of 570 eV (around which the plane waves fade out), the Γ point alone, Gaussian smearing of 0.02 eV and a dipole correction. Each gas is one molecule in a box, at the same cutoff. Structures were converged on r²SCAN+rVV10's own forces, to 0.03 eV/Å unless a doubt says otherwise, by our optimiser, in which a learned potential only chooses the next point. Each energy is then a single point with a search for lower electronic states, magnetic ones included. The values in HSE06-D3(BJ), rev-vdW-DF2, RPBE and ωB97M-V are such single points on r²SCAN+rVV10's structures, and not those methods' own minima or saddles. RPBE has no dispersion term, so can put a state that dispersion binds, as it does a large adsorbed molecule, far too high.", "search": "Each changed surface was searched with the potential PET-MAD-S 1.6, learned from r²SCAN without spin, with D3(BJ) added, in 144 to 960 relaxations from random starts, short hot dynamics, ligands placed anew and hops of anions. Only forms in which every ligand is whole and bonded to the reacting atom, and no other metal atom has moved by over 1.6 Å, were counted. Those counts include a deeper search, from new starts and with more moves of anions, for the surface with 2 HCOO on its Zn atom and 2 Cl fewer and the surface without its Zn atom and 2 Cl. The vacancy was also searched without the limit on moves. Molecules' shapes and spins were searched with the learned potential OrbMol-v2. DFT relaxed the lowest one or few of each, and its own lowest is given. A lower form may exist.", "crystal": "The bulk crystal is ZnCl₂ in the space group Pna2_1, relaxed in r²SCAN+rVV10, with a 4×3×4 mesh of k-points."}, "known_errors": ["This sort missed our check against the temperatures at which chlorosilanes and TiCl₄ begin to etch fluoride powders, which tests only an order. Over 17 cases, the energy of an atom's whole removal from one flat face in r²SCAN+rVV10 put 28 of 38 like pairs (74%) in the measured order, where the mark was 75% and chance gives 50%. Those cases rest on seven slabs, and no other ligand or sort of surface was tested.", "A search with twice the effort and another seed led DFT to a form of one of the changed surfaces over 0.1 eV lower in 11 of 46 repeated cases (by up to 1.33 eV). Those repeats were made without any deeper search. On halides, slabs with 1.5 to 2.1 times the atoms changed 12 cases' energies by 0.076 eV on average (2.1% of their mean size), and by at most 0.22. VASP, on the same structures and where it found the same total moments, changed 26 cases' energies by 0.035 eV on average (1.3% of their mean size), and by at most 0.18. A finer k-mesh changed 24 cases' energies by 0.007 eV on average (0.2% of their mean size), and by at most 0.08.", "With two or more ligands on the atom, one search alone can miss a far lower form. ", "Molecules and crystals passed our check of the changes between like cases, against measured or tabulated enthalpies, which include the vibrations that these energies lack. r²SCAN+rVV10's mean errors, with their shares of the enthalpies' mean size, were 0.17 eV (5%) for 19 sublimations of halides, 0.10 eV (9%) for 13 gaseous dimers and adducts, 0.31 eV (33%) for 9 gas reactions that each exchange two to four F for Cl (half of it from InF₃ alone) and 0.33 eV (35%) for 4 reactions that form gaseous acetylacetonates. In the first two groups its values mostly lie above the enthalpies. On r²SCAN+rVV10's structures the four shares were 4, 8, 50 and 52% in HSE06-D3(BJ); 11, 10, 39 and 46% in rev-vdW-DF2; 43, 42, 41 and 53% in RPBE; 4, 5, 35 and 24% in ωB97M-V.", "Energies are electronic ones, extrapolated to no smearing, with no zero-point, thermal or entropy terms and no spin–orbit coupling. They hold for this slab and coverage, and the slab's size wasn't varied for this case.", "These are differences between minima. No barrier was calculated, nor any decomposition of the ligands, and each gas is the one written molecule, though some would condense or form larger ones."], "values": [{"quantity": "energy to take up the last ligand from its acid", "definition": "[the surface with 1 HCOO on its Zn atom and 1 Cl fewer] + HCOOH → [the surface with 2 HCOO on its Zn atom and 2 Cl fewer] + HCl", "eV": {"r²SCAN+rVV10": 0.24, "HSE06-D3(BJ)": 0.38, "rev-vdW-DF2": 0.3, "RPBE": 0.51, "ωB97M-V": 0.24}, "agreement": "The 4 methods with dispersion agree on the sign, and span 0.14 eV, or 58% of r²SCAN+rVV10's value. RPBE, without dispersion, has the same sign as r²SCAN+rVV10."}, {"quantity": "energy for the atom to leave with its ligands", "definition": "[the surface with 2 HCOO on its Zn atom and 2 Cl fewer] → [the surface without its Zn atom and 2 Cl] + Zn(HCOO)₂", "eV": {"r²SCAN+rVV10": 2.98, "HSE06-D3(BJ)": 2.91, "rev-vdW-DF2": 2.58, "RPBE": 1.28, "ωB97M-V": 2.93}, "agreement": "The 4 methods with dispersion agree on the sign, and span 0.40 eV, or 13% of r²SCAN+rVV10's value. RPBE, without dispersion, has the same sign as r²SCAN+rVV10."}, {"quantity": "energy for the atom to leave as its plain halide", "definition": "[the starting surface] → [the surface without its Zn atom and 2 Cl] + ZnCl₂", "eV": {"r²SCAN+rVV10": 2.59, "HSE06-D3(BJ)": 2.62, "rev-vdW-DF2": 2.22, "RPBE": 1.17, "ωB97M-V": 2.52}, "agreement": "The 4 methods with dispersion agree on the sign, and span 0.40 eV, or 15% of r²SCAN+rVV10's value. RPBE, without dispersion, has the same sign as r²SCAN+rVV10."}, {"quantity": "energy of the whole removal from this site", "definition": "[the starting surface] + 2 HCOOH → [the surface without its Zn atom and 2 Cl] + Zn(HCOO)₂ + 2 HCl", "eV": {"r²SCAN+rVV10": 3.38, "HSE06-D3(BJ)": 3.56, "rev-vdW-DF2": 3.09, "RPBE": 2.22, "ωB97M-V": 3.36}, "agreement": "The 4 methods with dispersion agree on the sign, and span 0.47 eV, or 14% of r²SCAN+rVV10's value. RPBE, without dispersion, has the same sign as r²SCAN+rVV10."}, {"quantity": "energy of the vacancy's healing", "definition": "[the surface without its Zn atom and 2 Cl] → [the surface without its Zn atom and 2 Cl, with its other metal atoms free to change sites]", "eV": {"r²SCAN+rVV10": -0.78, "HSE06-D3(BJ)": -0.8, "rev-vdW-DF2": -0.72, "RPBE": -0.49, "ωB97M-V": -0.75}, "agreement": "The 4 methods with dispersion agree on the sign, and span 0.08 eV, or 10% of r²SCAN+rVV10's value. RPBE, without dispersion, has the same sign as r²SCAN+rVV10."}, {"quantity": "energy of the whole removal from the bulk crystal", "definition": "[one Zn atom's share of the bulk crystal] + 2 HCOOH → Zn(HCOO)₂ + 2 HCl", "eV": {"r²SCAN+rVV10": 2.41, "HSE06-D3(BJ)": 2.56, "rev-vdW-DF2": 2.17, "RPBE": 1.49, "ωB97M-V": 2.41}, "agreement": "The 4 methods with dispersion agree on the sign, and span 0.39 eV, or 16% of r²SCAN+rVV10's value. RPBE, without dispersion, has the same sign as r²SCAN+rVV10."}], "notes": ["The energies of leaving and removal are to the vacancy at the atom's own site. Adding the energy of healing gives them once its neighbours have moved."], "states": {"about": "All of these are r²SCAN+rVV10's, unless a key names another method. An atom's number is its place in the cell, and a bonded neighbour is any atom within about 1.3 times the sum of the covalent radii. A slab's gap and edges are those of the whole thin slab at its k-points, surface states and underside included, so they aren't the material's own. Where a molecule has no bound empty level, its LUMO is a state of its box. The dipole is the whole cell's, and is positive where its positive end is on top. Numbers differ from state to state. Positions are those of the reacting atom, its ligands and their bonded neighbours, or of the atoms around a vacancy, with the vacuum along +z.", "each": [{"state": "the starting surface", "formula": "Zn₂₄Cl₄₈", "bonded_neighbours_Å": {"Zn21": "Cl45 2.27, Cl48 2.27, Cl63 2.29, Cl62 2.31"}, "bonds_that_tie_it_to_the_surface_Å": {"Zn21": [2.27, 2.27, 2.29, 2.31]}, "bader_charges_e": {"Zn21": 1.19}, "gap_eV": {"r²SCAN+rVV10": 3.82, "HSE06-D3(BJ)": 4.74}, "band_edges_from_the_vacuum_eV": {"r²SCAN+rVV10": {"highest_filled": -7.2, "lowest_empty": -3.38}, "HSE06-D3(BJ)": {"highest_filled": -7.83, "lowest_empty": -3.09}}, "dipole_e_Å": 0.49, "positions_Å": "Zn21 11.65 11.70 14.50; Cl45 13.78 12.43 14.23; Cl48 10.77 11.55 12.42; Cl62 10.35 13.33 15.52; Cl63 11.75 9.76 15.71"}, {"state": "the surface with 1 HCOO on its Zn atom and 1 Cl fewer", "formula": "Zn₂₄CHO₂Cl₄₇", "other_starts_relaxed_by_dft_lie_higher_by_eV": [0.05, 0.34, 0.35], "bonded_neighbours_Å": {"Zn21": "O72 1.97, Cl45 2.28, Cl62 2.29, Cl48 2.30"}, "bonds_that_tie_it_to_the_surface_Å": {"Zn21": [2.28, 2.29, 2.3]}, "ligands'_bonds_to_metal_atoms_Å": ["HCOO: O72–Zn21 1.97, O74–Zn19 1.93"], "rise_from_its_starting_place_Å": 0.25, "bader_charges_e": {"Zn21": 1.25, "O72": -1.22, "O74": -1.28, "sum over the ligands": -0.69}, "gap_eV": {"r²SCAN+rVV10": 3.86, "HSE06-D3(BJ)": 4.79}, "dipole_e_Å": 0.6}, {"state": "the surface with 2 HCOO on its Zn atom and 2 Cl fewer", "formula": "Zn₂₄C₂H₂O₄Cl₄₆", "other_starts_relaxed_by_dft_lie_higher_by_eV": [0.08, 0.16, 0.19], "bonded_neighbours_Å": {"Zn21": "O71 1.97, O77 1.97, Cl45 2.25, Cl48 2.28"}, "bonds_that_tie_it_to_the_surface_Å": {"Zn21": [2.25, 2.28]}, "ligands'_bonds_to_metal_atoms_Å": ["HCOO: O71–Zn21 1.97, O73–Zn19 1.94", "HCOO: O75–Zn11 2.18, O77–Zn11 2.11, O77–Zn21 1.97"], "rise_from_its_starting_place_Å": 0.15, "bader_charges_e": {"Zn21": 1.29, "O71": -1.24, "O73": -1.27, "O75": -1.21, "O77": -1.26, "sum over the ligands": -1.37}, "gap_eV": {"r²SCAN+rVV10": 3.86, "HSE06-D3(BJ)": 4.79}, "band_edges_from_the_vacuum_eV": {"r²SCAN+rVV10": {"highest_filled": -6.9, "lowest_empty": -3.04}, "HSE06-D3(BJ)": {"highest_filled": -7.53, "lowest_empty": -2.74}}, "dipole_e_Å": 0.8, "positions_Å": "Zn11 12.33 7.81 14.56; Zn19 8.88 15.00 14.02; Zn21 11.78 11.59 14.66; Cl45 13.84 12.45 14.31; Cl48 10.83 11.66 12.58; O71 10.81 12.25 16.24; C72 10.16 13.30 16.02; O73 10.22 13.92 14.93; H74 9.52 13.68 16.83; O75 11.08 7.98 16.33; C76 11.15 9.20 16.25; O77 11.86 9.73 15.29; H78 10.66 9.88 16.95"}, {"state": "HCOOH", "formula": "CH₂O₂", "bonded_neighbours_Å": {"H1": "O2 0.97"}, "bader_charges_e": {"H1": 0.59, "O4": -1.21}}, {"state": "HCl", "formula": "HCl", "bonded_neighbours_Å": {"H1": "Cl2 1.28"}, "bader_charges_e": {"H1": 0.29, "Cl2": -0.29}}, {"state": "the surface without its Zn atom and 2 Cl", "formula": "Zn₂₃Cl₄₆", "other_starts_relaxed_by_dft_lie_higher_by_eV": [0.04, 0.05, 0.1, 0.15, 0.31], "bonded_neighbours_Å": {"Cl47": "Zn15 2.44, Zn20 2.44, Zn19 2.46", "Cl44": "Zn15 2.26, Zn16 2.30", "Zn15": "Cl40 2.25, Cl41 2.26, Cl44 2.26, Cl47 2.44", "Zn19": "Cl57 2.24, Cl51 2.25, Cl55 2.25, Cl47 2.46", "Zn16": "Cl39 2.25, Cl60 2.26, Cl44 2.30, Cl59 2.32", "Zn11": "Cl38 2.26, Cl45 2.29, Cl58 2.29, Cl35 2.30", "Cl60": "Zn16 2.26, Zn9 2.28", "Zn9": "Cl33 2.26, Cl60 2.28, Cl42 2.30, Cl56 2.31"}, "gap_eV": {"r²SCAN+rVV10": 3.77, "HSE06-D3(BJ)": 4.7}, "dipole_e_Å": 0.41, "positions_Å": "Zn9 18.07 11.44 13.93; Zn11 4.97 19.63 13.51; Zn15 12.40 14.30 13.36; Zn16 15.79 14.43 14.36; Zn19 8.75 14.84 13.84; Cl44 13.97 13.02 14.37; Cl47 10.38 13.01 13.81; Cl60 17.35 13.09 15.32"}, {"state": "Zn(HCOO)₂", "formula": "ZnC₂H₂O₄", "bonded_neighbours_Å": {"Zn1": "O8 2.02, O4 2.02, O6 2.02, O2 2.02, C3 2.31, C7 2.31"}, "bader_charges_e": {"Zn1": 1.33, "O2": -1.22, "O4": -1.22, "O6": -1.22, "O8": -1.22}, "homo_lumo_gap_eV": {"r²SCAN+rVV10": 6.13, "HSE06-D3(BJ)": 7.55}, "positions_Å": "Zn1 9.50 7.94 8.17; O2 10.70 7.51 6.61; C3 11.66 7.86 7.35; O4 11.46 8.25 8.53; H5 12.68 7.82 6.95; O6 8.02 6.97 9.14; C7 7.34 8.02 9.00; O8 7.82 9.03 8.42; H9 6.32 8.06 9.39"}, {"state": "ZnCl₂", "formula": "ZnCl₂", "bonded_neighbours_Å": {"Zn1": "Cl3 2.05, Cl2 2.05"}, "bader_charges_e": {"Zn1": 1.09, "Cl3": -0.55}}, {"state": "the surface without its Zn atom and 2 Cl, with its other metal atoms free to change sites", "formula": "Zn₂₃Cl₄₆", "other_starts_relaxed_by_dft_lie_higher_by_eV": [0.44, 0.49], "bonded_neighbours_Å": {"Zn15": "Cl60 2.26, Cl59 2.27, Cl39 2.27, Cl40 2.28", "Cl60": "Zn20 2.25, Zn15 2.26", "Cl59": "Zn15 2.27, Zn19 2.27", "Zn20": "Cl60 2.25, Cl47 2.27, Cl49 2.27, Cl46 2.28", "Zn11": "Cl43 2.25, Cl45 2.27, Cl52 2.28, Cl56 2.31", "Cl45": "Zn10 2.27, Zn11 2.27", "Zn14": "Cl48 2.27, Cl38 2.28, Cl61 2.30, Cl58 2.31", "Zn10": "Cl51 2.25, Cl32 2.26, Cl45 2.27, Cl33 2.27"}, "gap_eV": {"r²SCAN+rVV10": 3.81, "HSE06-D3(BJ)": 4.74}, "dipole_e_Å": 0.57}]}, "run_times": ["r²SCAN+rVV10 relaxation in our DFT code, with the learned potential PET-MAD choosing the steps, 19 runs (69 to 78 atoms): 26 to 116 s each on 16 vCPUs (AMD EPYC, Intel Xeon).", "r²SCAN+rVV10 single point in our DFT code, with a search for lower electronic states, 19 runs (69 to 78 atoms): 45 to 164 s each on 16 vCPUs (AMD EPYC, AMD EPYC 9755, Intel Xeon, Intel Xeon 6975P-C).", "search for low forms with the learned potential PET-MAD and D3(BJ), 7 runs (69 to 78 atoms): 758 to 3,080 s each on 16 vCPUs (AMD EPYC, Intel Xeon).", "search for low forms with the learned potential PET-MAD and D3(BJ) (72 atoms): 1,075 s on 32 vCPUs (AMD EPYC).", "rev-vdW-DF2 single point in our DFT code, with a search for lower electronic states, 5 runs (69 to 78 atoms): 39 to 105 s each on 16 vCPUs (AMD EPYC, Intel Xeon, Intel Xeon 6975P-C).", "RPBE single point in our DFT code, with a search for lower electronic states, 5 runs (69 to 78 atoms): 20 to 93 s each on 16 vCPUs (AMD EPYC, Intel Xeon).", "HSE06-D3(BJ) single point in our DFT code, with a search for lower electronic states, 2 runs (72 to 78 atoms): 16 to 24 s each on one H100.", "ωB97M-V single point in our DFT code, with a search for lower electronic states, 3 runs (69 to 75 atoms): 34 to 44 s each on one H200.", "HSE06-D3(BJ) single point in our DFT code, with a search for lower electronic states, 2 runs (69 to 75 atoms): 14 s each on one H200.", "ωB97M-V single point in our DFT code, with a search for lower electronic states (78 atoms): 42 s on one H100.", "search for a molecule's low forms with the learned potential OrbMol-v2, 4 runs (2 to 9 atoms): 9 to 30 s each on 8 vCPUs (AMD EPYC).", "r²SCAN+rVV10 relaxation of a molecule in our DFT code, with the learned potential OrbMol-v2 choosing the steps, 4 runs (2 to 9 atoms): 13 to 22 s each on 16 vCPUs (AMD EPYC).", "r²SCAN+rVV10 single point of a molecule in our DFT code, with a search for lower electronic states, 4 runs (2 to 9 atoms): 37 to 52 s each on 8 vCPUs (AMD EPYC).", "rev-vdW-DF2 single point of a molecule in our DFT code, with a search for lower electronic states, 4 runs (2 to 9 atoms): 21 to 28 s each on 8 vCPUs (AMD EPYC).", "RPBE single point of a molecule in our DFT code, with a search for lower electronic states, 4 runs (2 to 9 atoms): 9 to 18 s each on 8 vCPUs (AMD EPYC).", "HSE06-D3(BJ) single point of a molecule in our DFT code, with a search for lower electronic states, 3 runs (2 to 5 atoms): 17 to 28 s each on 8 vCPUs (AMD EPYC).", "ωB97M-V single point of a molecule in our DFT code, with a search for lower electronic states, 3 runs (2 to 5 atoms): 60 to 72 s each on 8 vCPUs (AMD EPYC).", "HSE06-D3(BJ) single point in our DFT code, with a search for lower electronic states (69 atoms): 200 s on 16 vCPUs (AMD EPYC).", "ωB97M-V single point in our DFT code, with a search for lower electronic states (69 atoms): 724 s on 16 vCPUs (AMD EPYC).", "HSE06-D3(BJ) single point of a molecule in our DFT code, with a search for lower electronic states (9 atoms): 21 s on one H200.", "ωB97M-V single point of a molecule in our DFT code, with a search for lower electronic states (9 atoms): 25 s on one H100.", "r²SCAN+rVV10 single point of the bulk crystal in our DFT code, with a search for lower electronic states (12 atoms): 8 s on 16 vCPUs (AMD EPYC).", "rev-vdW-DF2 single point of the bulk crystal in our DFT code, with a search for lower electronic states (12 atoms): 7 s on 16 vCPUs (AMD EPYC).", "RPBE single point of the bulk crystal in our DFT code, with a search for lower electronic states (12 atoms): 6 s on 16 vCPUs (AMD EPYC).", "HSE06-D3(BJ) single point of the bulk crystal in our DFT code, with a search for lower electronic states (12 atoms): 15 s on one H200.", "ωB97M-V single point of the bulk crystal in our DFT code, with a search for lower electronic states (12 atoms): 20 s on one H200."]}